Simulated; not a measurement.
{"formula": "Mg6CdZnO8", "space_group": "P4/mmm", "property": "elastic stiffness", "method": {"name": "r²SCAN, from the stresses under strains of about 1% with the atoms relaxed, at 0 K", "program": "dft", "known_error": "In our tests of r²SCAN on semiconductors and insulators without moments, the bulk modulus was typically 6% from the measured one (167 crystals), and the shear modulus 4%, mostly too high (57)."}, "notes": ["The constants are the independent ones, in Voigt's notation, with x along a and y in the plane of a and b.", "The first three moduli are a polycrystal's, as Hill's means of Reuss's and Voigt's bounds, and they give the sound speeds and the Debye temperature. The hydrostatic bulk modulus is a single crystal's, in the limit of zero pressure. The minimum conductivity is Cahill's estimate of what vibrations alone would carry in the same solid fully disordered, at high temperature, and isn't the crystal's.", "An elastically stable crystal can still have unstable vibrations.", "The remaining notes are on the crystal's structure and ground state.", "The gap of an oxide of Zn, Cd, In or tetravalent Sn in r²SCAN is often half the real one."], "structure": {"cell": {"a": 4.311, "c": 8.585}, "sites": [["Mg", "1a", 0, 0, 0], ["Mg", "1c", 0.5, 0.5, 0], ["Mg", "4i", 0, 0.5, 0.2446], ["Cd", "1b", 0, 0, 0.5], ["Zn", "1d", 0.5, 0.5, 0.5], ["O", "2e", 0, 0.5, 0.5], ["O", "2f", 0, 0.5, 0], ["O", "2g", 0, 0, 0.2336], ["O", "2h", 0.5, 0.5, 0.2478]], "relaxed_in": "r²SCAN", "starting_structure": "a calculated one from the Alexandria database"}, "values": {"bulk_modulus_GPa": 166, "shear_modulus_GPa": 105, "young_modulus_GPa": 259, "poisson_ratio": 0.24, "elastically_stable": true, "elastic_constants_GPa": {"C11": 278, "C12": 112, "C13": 108, "C33": 281, "C44": 119, "C66": 122}, "density_g_per_cm3": 4.7, "hydrostatic_bulk_modulus_GPa": 166, "bulk_modulus_bounds_GPa": [166, 166], "shear_modulus_bounds_GPa": [103, 106], "universal_anisotropy_index": 0.15, "bulk_over_shear_modulus": 1.59, "young_moduli_along_x_y_z_GPa": [216, 216, 221], "linear_compressibilities_along_x_y_z_per_TPa": [2.01, 2.01, 2.01], "longitudinal_sound_speed_km_per_s": 8.06, "transverse_sound_speed_km_per_s": 4.72, "mean_sound_speed_km_per_s": 5.23, "debye_temperature_K": 723, "minimum_lattice_thermal_conductivity_W_per_m_K": 2.1}, "ground_state": {"method": "r²SCAN", "program": "dft", "energy_above_hull_meV_per_atom": 77, "magnetic_order": "none"}, "run_times": {"this_property": ["r²SCAN relaxation in a fixed cell for the elastic constants, 4 runs (16 atoms, 128 k-points): from 10 s to 15 s (both of those: 4 steps) on 16 vCPUs (AMD EPYC), summing to 50 s."]}}